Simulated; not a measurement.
{"film": "amorphous Ta₃N₅", "gas": "N₂", "method": "Plane-wave PAW DFT in VASP 6.6.1, at Γ, in fixed periodic cells with one neutral molecule or atom of the gas. The learned potential PET-MAD-S 1.6, with D3, proposed the sites and paths, and chose the optimiser's steps. Any structure here was then relaxed on r²SCAN+rVV10's own forces, with a cutoff of 400 eV and VASP's standard PAW datasets for most non-metals. Those settings also gave the vibrations, and leave multiple bonds such as N₂'s about 1% too long. Energies are single points at those structures, with more accurate datasets and a cutoff of 600 eV, in r²SCAN+rVV10, rev-vdW-DF2, PBE0-D3(BJ) and r²SCAN. The last lacks long-range dispersion, and any of them may prefer another site or path than the first's. Spin is assumed to be absent. Energies have no zero-point or thermal term, unless they say so.", "cells": "The film is modelled by 5 periodic cells, with no surface, which were chosen from 8 for a low energy and a wide gap. They were quenched from the melt, with springs to keep hot anions from pairing: 3 by the learned potential NEP89, under 1 GPa, at a median of about 40 K/ps and 2 by the learned potential PET-MAD-S 1.6 at a median of about 300 K/ps. The learned potential PET-MAD-S 1.6 then annealed each briefly and kept whichever of 230 or more local disturbances lowered it, and r²SCAN+rVV10 relaxed it to zero stress. This case tried 5 of them, with their atoms relaxed again in VASP.", "check_against_measurements": "This case has no verdict of its own. r²SCAN+rVV10's medians, with zero-point energy, were compared with measurements by marks that were set beforehand. For He, Ne, H₂, O₂, Ar and N₂ in plain, melt-quenched amorphous SiO₂ they're 0.07 eV from silica glass's heats of solution on average, and five bind too strongly. That passes the mark of 0.1 eV, but is 64% of their mean size, so it shows little more than that they're small. SiO₂ of ordinary density that was built by bond switching does the same.", "known_errors": "These are in r²SCAN+rVV10, with percentages of the values' mean size. A case's cells scatter by 0.12 eV (33%) on average, as a standard deviation, so a median of five is itself rough. In cells of 22 films, nearly all of light elements, eight k-points, relaxing at the final settings, or single points in a second code (our DFT code) each moved the value by at most 0.006 eV (under 2%) on average, as did eight copies of the cell with one molecule, in the learned potential. A harder search from another seed found a site more than 0.05 eV lower in 1 of 30 cells, by 0.38 eV (57% of that one).", "film_alone": {"atoms_in_a_cell": {"N": 70, "Ta": 42}, "density_g_per_cm3": 10.25, "median_gap_at_Γ_eV": {"r²SCAN+rVV10": 1.62, "rev-vdW-DF2": 1.36, "PBE0-D3(BJ)": 3.0, "r²SCAN": 1.63}}, "definitions": "A cell's energy of solution is that of moving one molecule or atom from the vacuum to the lowest site found in that cell, and is negative where it binds. The gas has to stay whole, with no new covalent bond, though it may bind to a metal's ion, and H₂O, NH₃, HF and H₂ to any cation. The potential relaxed it from dozens of starts in each cell, and r²SCAN+rVV10 from the lowest few of those. A real film also has rare sites that cells so small lack, which could hold the first of a gas more tightly. The gas's vibrations are harmonic, with the film held. One whose force constant is negative or under 0.05 eV/Å² is listed as soft, and is raised to that wherever it's used. The film's strain energy is that of its atoms as they stand, with the gas taken away, minus the relaxed film's. Two of the film's atoms count as bonded up to 0.33 Å beyond their covalent radii's sum, but not a metal to a metal, Si or Ge, nor two cations that only share an edge. A bond is listed as broken or made only if their distance also changes by more than 0.5 Å.", "cells_with_a_value": 5, "doubts": ["Some of these results are doubtful; see the notes after them."], "free_gas_in_r²SCAN+rVV10": {"bonds_Å": [1.111], "wavenumbers_per_cm": [2500]}, "median_energy_of_solution_eV": {"r²SCAN+rVV10": 1.19, "rev-vdW-DF2": 1.26, "PBE0-D3(BJ)": 1.08, "r²SCAN": 1.57}, "methods_with_dispersion_agree": {"on_the_sign": true, "spread_eV": 0.18, "as_a_percent_of_r²SCAN+rVV10's": 15}, "r²SCAN+rVV10's_median_with_the_gas's_zero-point_energy_eV": 1.26, "by_cell": {"cell 1": {"energy_above_the_free_gas_eV": {"r²SCAN+rVV10": 1.19, "rev-vdW-DF2": 1.26, "PBE0-D3(BJ)": 1.08, "r²SCAN": 1.57}, "r²SCAN+rVV10": {"zero-point_energy_above_the_free_gas's_eV": 0.07, "gas's_wavenumbers_per_cm": [120, 200, 250, 290, 350, 2420], "gas's_bonds_Å": [1.115], "nearest_contacts_Å": "N···N 2.31, N···Ta 2.35, N···N 2.61, N···N 2.73, N···N 2.74, N···N 2.86", "gas's_Bader_charge": -0.13, "from_its_centre_to_the_untouched_film's_nearest_atom_Å": 1.84, "film's_largest_move_Å": "N 0.72", "film's_strain_energy_eV": 0.84, "film's_bonds_changed": {"made": {"Ta–N": 1}}, "gas's_atoms_from_its_centre_Å": "N -0.08 0.55 0.05; N 0.08 -0.55 -0.05", "film's_atoms_within_4_Å_of_that_centre": "N -0.82 -1.65 1.78; N 1.93 0.76 -1.61; Ta 0.13 -2.82 0.57; N -2.58 -0.91 -1.10; N -1.96 1.82 -1.47; N -2.56 0.90 1.50; N 1.17 2.96 0.41; Ta -3.15 0.78 -0.37; N 2.18 0.76 2.40; N 1.67 -2.60 -1.25; N 1.87 -2.15 1.72; Ta 2.78 -1.02 -1.59; N -1.20 -2.97 -1.08; Ta -1.73 -0.45 2.98; Ta 2.34 2.69 -1.14; Ta -2.97 -2.65 0.14; Ta 3.23 -0.93 2.13"}}, "cell 2": {"energy_above_the_free_gas_eV": {"r²SCAN+rVV10": 0.89, "rev-vdW-DF2": 0.8, "PBE0-D3(BJ)": 0.95, "r²SCAN": 1.33}, "r²SCAN+rVV10": {"zero-point_energy_above_the_free_gas's_eV": 0.08, "gas's_wavenumbers_per_cm": [190, 250, 270, 350, 380, 2390], "gas's_bonds_Å": [1.118], "nearest_contacts_Å": "N···Ta 2.33, N···N 2.42, N···N 2.48, N···N 2.60, N···N 2.63, N···N 2.63", "gas's_Bader_charge": -0.18, "from_its_centre_to_the_untouched_film's_nearest_atom_Å": 2.54, "film's_largest_move_Å": "N 0.41", "film's_strain_energy_eV": 0.43, "film's_bonds_changed": {"made": {"Ta–N": 1}}, "gas's_atoms_from_its_centre_Å": "N 0.10 -0.33 0.44; N -0.10 0.33 -0.44", "film's_atoms_within_4_Å_of_that_centre": "N -2.67 0.23 0.19; N -0.16 2.69 0.12; N -1.14 -2.54 -0.28; N 2.26 -1.32 1.15; Ta -0.50 2.24 -1.72; N 1.09 1.03 2.46; N 1.33 -2.01 -1.83; N 0.87 0.94 -2.76; Ta -2.44 -1.66 1.14; N 2.91 1.50 0.32; Ta 0.80 -3.17 -0.36; N -1.81 -0.64 2.68; N -1.47 -0.96 -2.84; Ta 0.61 -0.90 -3.27; Ta 0.21 2.72 2.14; Ta -3.13 0.00 -1.65; Ta 2.95 0.46 2.07; N -2.21 1.50 -2.71; N 0.78 -1.20 3.56; N -1.67 2.09 2.78"}}, "cell 3": {"energy_above_the_free_gas_eV": {"r²SCAN+rVV10": 1.39, "rev-vdW-DF2": 1.38, "PBE0-D3(BJ)": 1.49, "r²SCAN": 1.8}, "r²SCAN+rVV10": {"zero-point_energy_above_the_free_gas's_eV": 0.08, "gas's_wavenumbers_per_cm": [160, 230, 320, 390, 410, 2350], "gas's_bonds_Å": [1.12], "nearest_contacts_Å": "N···Ta 2.20, N···N 2.24, N···Ta 2.29, N···N 2.49, N···N 2.56, N···N 2.60", "gas's_Bader_charge": -0.26, "from_its_centre_to_the_untouched_film's_nearest_atom_Å": 2.24, "film's_largest_move_Å": "N 0.49", "film's_strain_energy_eV": 0.84, "film's_bonds_changed": {"broken": {"Ta–N": 1}, "made": {"Ta–N": 1}}, "gas's_atoms_from_its_centre_Å": "N -0.08 -0.40 0.38; N 0.08 0.40 -0.38", "film's_atoms_within_4_Å_of_that_centre": "N 2.08 0.85 -1.27; N -1.79 0.48 1.95; Ta 0.26 1.85 -2.02; Ta -0.85 -1.42 2.28; N 1.09 -1.81 -1.97; N 0.56 -0.05 2.89; N -1.74 1.96 -1.40; N -0.65 0.09 -2.97; N -0.24 -2.87 1.06; Ta -2.55 1.74 0.54; N -0.91 2.86 1.27; Ta -0.33 1.69 2.84; N -2.02 -1.70 -2.02; N 1.24 3.04 -0.67; Ta 2.75 -0.80 -1.84; N 2.67 -2.17 -0.04; Ta 1.04 -3.29 -0.59; Ta -2.65 0.17 -2.30; N -3.47 0.25 -0.51; Ta -0.39 -2.07 -3.23"}}, "cell 4": {"energy_above_the_free_gas_eV": {"r²SCAN+rVV10": 1.66, "rev-vdW-DF2": 1.63, "PBE0-D3(BJ)": 1.76, "r²SCAN": 2.08}, "r²SCAN+rVV10": {"zero-point_energy_above_the_free_gas's_eV": 0.08, "gas's_wavenumbers_per_cm": [190, 260, 280, 330, 390, 2340], "gas's_bonds_Å": [1.12], "nearest_contacts_Å": "N···Ta 2.23, N···Ta 2.28, N···N 2.38, N···N 2.43, N···N 2.51, N···N 2.57", "gas's_Bader_charge": -0.28, "from_its_centre_to_the_untouched_film's_nearest_atom_Å": 2.44, "film's_largest_move_Å": "N 0.61", "film's_strain_energy_eV": 0.69, "film's_bonds_changed": {"made": {"Ta–N": 1}}, "gas's_atoms_from_its_centre_Å": "N -0.33 -0.41 0.19; N 0.33 0.41 -0.19", "film's_atoms_within_4_Å_of_that_centre": "N 1.70 -1.47 -1.30; N -0.44 2.37 1.02; N 2.28 0.81 1.11; Ta -0.86 -1.40 2.12; N 1.05 -1.82 1.75; Ta 1.42 2.38 0.13; N -0.04 -0.10 -2.84; N -2.32 1.21 -1.24; N -0.05 2.62 -1.49; N -2.51 -1.57 0.98; N -0.98 0.26 3.07; Ta -3.31 0.11 0.00; N 2.46 1.59 -1.62; Ta 1.95 -0.22 -2.71; Ta -1.06 1.50 -2.87; Ta 0.10 -2.33 -2.53; N -0.53 -3.32 -0.82; N -1.90 -1.94 -2.40; Ta 2.83 -1.07 2.04; Ta -1.70 3.32 -0.29; Ta -1.69 2.22 2.54; Ta -2.48 -2.86 -0.61; Ta 3.87 0.62 -0.28; N -3.37 1.33 1.63"}}, "cell 5": {"energy_above_the_free_gas_eV": {"r²SCAN+rVV10": -0.13, "rev-vdW-DF2": -0.04, "PBE0-D3(BJ)": -0.14, "r²SCAN": 0.26}, "r²SCAN+rVV10": {"zero-point_energy_above_the_free_gas's_eV": 0.06, "gas's_wavenumbers_per_cm": [100, 180, 200, 230, 280, 2440], "gas's_bonds_Å": [1.114], "nearest_contacts_Å": "N···Ta 2.56, N···N 2.61, N···N 2.79, N···N 2.80, N···N 2.82, N···N 2.85", "gas's_Bader_charge": -0.1, "from_its_centre_to_the_untouched_film's_nearest_atom_Å": 2.73, "film's_largest_move_Å": "N 0.10", "film's_strain_energy_eV": 0.09, "film's_bonds_changed": "none", "gas's_atoms_from_its_centre_Å": "N -0.49 -0.26 -0.04; N 0.49 0.26 0.04", "film's_atoms_within_4_Å_of_that_centre": "N -1.72 0.76 -2.11; N 1.84 -0.29 -2.35; N -2.49 1.56 0.65; Ta -2.99 0.04 -0.54; N -0.09 -2.87 1.02; N 1.86 -0.57 2.37; N -1.37 -0.45 2.89; Ta 0.02 -1.78 2.79; N 1.14 2.65 1.64; Ta 2.62 1.32 1.68; N 3.46 0.55 0.08; N -0.82 3.37 -0.68; N 1.45 -3.00 -1.63; N -3.42 -0.85 1.15; Ta -2.93 0.90 2.45; Ta 3.46 0.56 -1.82"}}}, "notes_on_the_results": {"doubts": ["The gas broke up or bonded to the film in 232 of the learned potential's 760 relaxations to a site. Those runs are left out. Many starts force it into tight places, so that share isn't a likelihood. Such a reaction could hold it more tightly, or carry it through in another form."]}, "run_times": ["r²SCAN+rVV10 relaxation and vibrations of the free gas, in VASP (2 atoms): 443 s on 16 vCPUs (Intel Xeon).", "single points in r²SCAN+rVV10, then rev-vdW-DF2, then r²SCAN, then PBE0-D3(BJ), in VASP, 11 runs (2 to 114 atoms): 156 to 7,581 s each on 16 vCPUs (AMD EPYC, Intel Xeon).", "r²SCAN+rVV10 relaxation of the film alone, in VASP, 9 runs (112 atoms): 568 to 14,136 s each on 16 vCPUs (AMD EPYC, Intel Xeon).", "the search for sites and paths with the learned potential PET-MAD-S 1.6, 5 runs (114 atoms): 1,671 to 4,270 s each on 16 vCPUs (AMD EPYC, Intel Xeon).", "r²SCAN+rVV10 relaxation of the gas at a site, in VASP, 11 runs (114 atoms): 487 to 2,130 s each on 16 vCPUs (AMD EPYC, Intel Xeon).", "single points in r²SCAN+rVV10, in VASP, 5 runs (112 atoms): 502 to 1,143 s each on 16 vCPUs (AMD EPYC, Intel Xeon).", "r²SCAN+rVV10 vibrations of the gas in the held film, in VASP, 5 runs (114 atoms): 1,749 to 2,851 s each on 16 vCPUs (AMD EPYC, Intel Xeon)."]}